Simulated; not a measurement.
{"formula": "YCu6O8Cl", "space_group": "Fm-3m", "property": "magnetic ground state among collinear orders", "method": {"name": "r²SCAN", "program": "dft", "known_error": "On oxides and halides that come out as metals without a U in our tests, it told rightly whether a magnet has a net moment or is an antiferromagnet in 25 of 44, and gave moments to 32 of 38 that have no magnetic order. Its competing phases and elements may have used one too. Put on one zero, their energies agreed within 0.13 meV per atom in nine of ten, but about one magnetic run in fifty ended in another state."}, "notes": ["The moments are spins alone, and a site's is that within a sphere whose radius is about 0.4 of its atom's shortest bond.", "The polarisation is averaged over about 0.1 eV.", "Without a U, r²SCAN can turn an insulating oxide or halide with moments into a metal.", "r²SCAN can give a metal moments that are too large, or that the real one lacks, and can choose the wrong order."], "caution": "Some of these results are doubtful; see the notes after them.", "values": {"magnetic_order": "ferrimagnetic", "kind_of_order_is_decided_in_this_method": true, "net_moment_μB_per_formula_unit": 2.0, "magnetisation_T": 0.12, "site_moments_μB": {"Cu": [0.39, -0.53], "O": [0.11, 0.01]}, "spin_polarisation_at_fermi_level_percent": 97, "whole_band_gap_of_the_insulating_spin_eV": 0.3, "list_of_orders": [{"order": "the ground state's order (spins opposed in 1/3 of the Cu–Cu pairs at 3.25 Å, 1/3 at 4.59 Å and 1/3 at 5.62 Å)", "energy_meV_per_magnetic_atom": -2.9}, {"order": "parallel spins", "energy_meV_per_magnetic_atom": 0}, {"order": "spins opposed in 5/12 of the Cu–Cu pairs at 3.25 Å, half at 4.59 Å and half at 5.62 Å", "energy_meV_per_magnetic_atom": 0.7}, {"order": "spins opposed in 1/3 of the Cu–Cu pairs at 3.25 Å, 1/3 at 4.59 Å and 2/3 at 5.62 Å", "energy_meV_per_magnetic_atom": 1.9}]}, "structure": {"cell": {"a": 9.177}, "sites": [["Y", "4a", 0, 0, 0], ["Cu", "24d", 0, 0.25, 0.25], ["Cl", "4b", 0.5, 0.5, 0.5], ["O", "32f", 0.1446, 0.1446, 0.1446]], "relaxed_in": "r²SCAN", "starting_structure": "a calculated one from the Materials Project"}, "ground_state": {"method": "r²SCAN", "program": "dft", "energy_above_hull_meV_per_atom": 0}, "notes_on_the_results": {"notes": ["By their coarse meshes of k-points, the list's energies can be several meV off.", "Spins are opposed in 1/3 of the Cu–Cu pairs at 3.24 Å and in 1/3 at 4.59 Å.", "This is the lowest state found from 13 collinear starts. The list's distances and energies, per Cu, are from rougher runs with fewer k-points, on the structure relaxed from parallel spins. With the two compared states relaxed and with the full k-points, this state lies 6.4 meV per Cu below parallel spins. The list leaves out further states, from +2.8 up.", "In its magnetic order, a distortion strains the crystal by up to 0.4% and shifts atoms by up to 0.03 Å, which is averaged out in the structure that is given. Before that averaging, 5/6 of Cu has 4 O (2 at 1.90 and 2 at 1.91 Å) and 1/6 has 4 O at 1.93 Å.", "It is a half-metal, with its gap in the minority spin."]}}